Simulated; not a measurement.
{"formula": "AgBiSe2", "space_group": "R-3m", "property": "Seebeck coefficient against doping and temperature", "of": {"carriers": "electrons"}, "method": {"name": "Boltzmann equation at a constant relaxation time, on r²SCAN's bands with spin–orbit coupling", "program": "The DFT code and BoltzTraP2 26.3.1", "known_error": "In our tests on 18 doped crystals with gaps under 1 eV in r²SCAN, it missed 76 measured coefficients by 24 μV/K in the median, and nine in ten by under 100."}, "notes": ["BoltzTraP2 interpolated the bands from 648 k-points that symmetry leaves distinct, and misses further points near the edges by about 2 meV.", "Each mass is that of one parabolic band with as many electrons and the same conductivity or Seebeck coefficient. Those are of the electrons alone, and count the undoped crystal's own among them.", "The values without an axis are for grains of all orientations side by side.", "While one sign of carrier conducts, the coefficient depends on how the relaxation time changes with energy, and not on its length. The second set of values has scattering in proportion to the density of states, which in doped crystals missed measurements by more, nearly always falling short, and sometimes had the wrong sign.", "Doping only moves the Fermi level in the static crystal's bands, which is crude at 10²¹ per cm³. Phonon drag and polarons are left out, and whether the crystal can be so doped or so heated isn't calculated.", "The remaining notes are on the crystal's structure and ground state.", "A measured crystal that otherwise matches it is reported with a distortion to a lower symmetry, which the calculated one lacks.", "r²SCAN puts Cu's and Ag's filled d levels too high, so such a compound's gap is typically 0.6 to 1.1 eV too narrow, and can close.", "With spin–orbit coupling a gap in r²SCAN is usually too narrow, so it needn't be nearer the real one than the gap without."], "caution": "Some of these results are doubtful; see the notes after them.", "values": {"net_doping_per_cm3": [1e+18, 1e+19, 1e+20, 1e+21], "seebeck_coefficient_microvolt_per_K": {"300 K": [-337, -207, -79, -36], "600 K": [92, -100, -152, -78], "900 K": [115, 74, -147, -115]}, "seebeck_coefficient_with_scattering_by_density_of_states_microvolt_per_K": {"300 K": [-287, -121, -33, -13], "600 K": [-159, -168, -68, -21], "900 K": [-86, -96, -95, -33]}, "seebeck_coefficient_by_axis_microvolt_per_K": {"a": {"300 K": [-352, -211, -80, -31], "600 K": [27, -142, -149, -68], "900 K": [68, 28, -153, -102]}, "c": {"300 K": [-201, -163, -62, -59], "600 K": [371, 210, -209, -124], "900 K": [291, 266, -98, -170]}}, "conductivity_over_relaxation_time_1e18_per_ohm_m_s": {"300 K": [0.11, 0.97, 8.1, 44], "600 K": [1.2, 1.4, 7.2, 45], "900 K": [4.9, 4.8, 7.4, 45]}, "conductivity_over_relaxation_time_by_axis_1e18_per_ohm_m_s": {"a": {"300 K": [0.14, 1.3, 12, 55], "600 K": [1.5, 1.8, 10, 56], "900 K": [5.8, 5.8, 9.8, 55]}, "c": {"300 K": [0.031, 0.23, 0.97, 22], "600 K": [0.67, 0.5, 1.3, 23], "900 K": [3.1, 2.8, 2.4, 25]}}, "undoped_seebeck_coefficient_microvolt_per_K": {"300 K": 111, "600 K": 117, "900 K": 119}, "undoped_seebeck_coefficient_with_scattering_by_density_of_states_microvolt_per_K": {"300 K": -310, "600 K": -152, "900 K": -84}, "undoped_seebeck_coefficient_by_axis_microvolt_per_K": {"a": {"300 K": 25, "600 K": 52, "900 K": 73}, "c": {"300 K": 454, "600 K": 382, "900 K": 293}}, "undoped_conductivity_over_relaxation_time_1e18_per_ohm_m_s": {"300 K": 0.041, "600 K": 1.2, "900 K": 4.9}, "undoped_conductivity_over_relaxation_time_by_axis_1e18_per_ohm_m_s": {"a": {"300 K": 0.049, "600 K": 1.5, "900 K": 5.8}, "c": {"300 K": 0.024, "600 K": 0.71, "900 K": 3.1}}, "undoped_carriers_of_each_sign_per_cm3": {"300 K": 2e+17, "600 K": 6.7e+18, "900 K": 3.1e+19}, "fermi_level_above_the_conduction_band_bottom_eV": {"300 K": [-0.04, 0.03, 0.15, 0.39], "600 K": [-0.05, -0.02, 0.12, 0.38], "900 K": [-0.04, -0.02, 0.08, 0.36]}, "conductivity_mass_in_electron_masses": {"300 K": [0.28, 0.29, 0.35, 0.64], "600 K": [0.34, 0.34, 0.39, 0.63], "900 K": [0.42, 0.42, 0.45, 0.62]}, "seebeck_mass_in_electron_masses": {"300 K": [0.43, 0.48, 0.6, 1.2], "600 K": [0.59, 0.6, 0.69, 1.3], "900 K": [0.77, 0.78, 0.84, 1.4]}, "highest_power_factor_over_relaxation_time_1e10_W_per_m_K2_s": {"300 K": 5.9, "600 K": 27, "900 K": 60}, "doping_at_that_power_factor_per_cm3": {"300 K": 4e+20, "600 K": 1e+21, "900 K": 1e+21}, "seebeck_coefficient_at_that_power_factor_microvolt_per_K": {"300 K": -50, "600 K": -78, "900 K": -115}, "with_a_coefficient_of_at_least_100_microvolt_per_K": {"highest_power_factor_over_relaxation_time_1e10_W_per_m_K2_s": {"300 K": 5.7, "600 K": 21}, "doping_at_that_power_factor_per_cm3": {"300 K": 5e+19, "600 K": 4e+20}, "seebeck_coefficient_at_that_power_factor_microvolt_per_K": {"300 K": -115, "600 K": -100}}, "gap_of_these_bands_eV": 0.22}, "structure": {"cell": {"a": 4.172, "c": 19.783}, "sites": [["Ag", "3a", 0, 0, 0], ["Bi", "3b", 0, 0, 0.5], ["Se", "6c", 0, 0, 0.2538]], "relaxed_in": "r²SCAN", "starting_structure": "a calculated one from the Materials Project"}, "ground_state": {"method": "r²SCAN", "program": "dft", "energy_above_hull_meV_per_atom": 0, "magnetic_order": "none"}, "notes_on_the_results": {"notes": ["The undoped crystal's own electrons and holes change the coefficient by 10 μV/K or more up to 10¹⁸ per cm³ at 300 K, up to 10¹⁹ at 600 K and up to 10²⁰ at 900 K, and the second set's often at heavier doping and lower temperature too. Those values, of which some even have their sign reversed, hang on the gap, and on giving electrons and holes the same relaxation time. r²SCAN usually makes a gap too narrow. HSE06 gives these bands a gap of 0.38 eV.", "The bands have a gap of 0.22 eV, against a gap of 0.49 eV without spin–orbit coupling.", "Within 0.3 eV of their bottom, the conduction bands have minima at the zone-boundary point k = (0, 0, 1.5) (one valley), at Γ (one valley, 0.05 eV higher) and at a point near k = (0, 0.17, 0.42) (6 valleys, 0.22 eV higher). Here k is in the reciprocal axes of the conventional cell. Valleys with a barrier of under 15 meV between them count as one.", "The undoped values hang on the gap, and the coefficient above all on the assumption that electrons and holes have the same relaxation time. At 300, 600 and 900 K the two sets disagree even in its sign, so the bands alone don't settle it.", "The highest power factor is sought among the dopings of 10¹⁷ to 10²¹ per cm³ that give the coefficient the carriers' own sign, and leave the Fermi level within 0.5 eV of the gap. At 600 and 900 K it is still rising at one of those limits. At 300 and 600 K its coefficient is under 100 μV/K in size, so the carriers' own conduction of heat would leave a poor thermoelectric.", "The remaining notes are on the crystal's structure and ground state.", "Learned potentials relaxed some other structures of this formula and put them higher, and DFT didn't calculate them, so one may still be lower."]}, "run_times": {"this_property": ["r²SCAN+SOC single point with band energies (4 atoms, 196 k-points, bands at 48 k-points): 16 s on 4 vCPUs (AMD EPYC).", "r²SCAN+SOC single point with band energies, 3 runs (4 atoms, 196 k-points): from 9 s (bands at 175 k-points) to 13 s (bands at 264 k-points) on 16 vCPUs (AMD EPYC), summing to 35 s.", "BoltzTraP2, band interpolation and Boltzmann transport (4 atoms, 3 bands, 648 irreducible k-points): 23 s on 4 vCPUs (AMD EPYC).", "BoltzTraP2, band interpolation and search for valleys (4 atoms, 3 bands, 648 irreducible k-points): 22 s on 4 vCPUs (AMD EPYC).", "Together these used 13 vCPU-minutes."]}}